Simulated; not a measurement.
{"formula": "CsRbAgF4", "space_group": "Cmcm", "property": "orbital make-up of the electronic states", "method": {"name": "r²SCAN, with Löwdin's projections of the states", "program": "our DFT code", "known_error": "In our tests on 61 crystals, our DFT code and VASP agreed within 0.05 eV on a centre and 1 point on a share nine times in ten, but another choice of orbitals often changes a share by 10 to 60% of itself, and typically moves a centre by 0.1 eV, or by 0.3 for an early metal's d and 0.7 for a metal's p."}, "notes": ["Our DFT code projects the states on free atoms' orbitals, made orthogonal by Löwdin's method, and our own script averages over energy, so counts and shares are approximate.", "A shell's centre is the mean energy of the middle 80% of its filled states, over all its element's atoms, and its marks are the means around their 10% and 90% points. Its count includes its share of the bonds, so a formally empty shell has one too.", "What a shell has below the lowest energy that is counted, as in the 2s bands of N, O and F, is left out, so its count can be short.", "Energies are from the Fermi level, and states are counted down to −12 eV, or −17 for Cs 5p and Rb 4p. A shell may have gaps between its marks, so its centre is a mean and needn't be a level. Weight in a distant band can pull a mark far out, and the centre too.", "Densities of states are of both spins, and are converged to about 5%, except beside narrow peaks and in dips. Those at the Fermi level are averaged over about 0.1 eV, so beside a steep edge they take in its tail.", "The empty d shells of Cs and Rb aren't projected on, though those of Ca, Sr and Ba are. So the other atoms' figures take in part of that weight, and can read up to about a fifth higher than they would beside one of those three.", "The rest of the states lies in shells that aren't named, such as most elements' outer s, or in no orbital, as between the atoms. Most metals' empty p shells aren't projected on, so their neighbours' counts and shares take in part of that weight.", "These states are calculated without spin–orbit coupling, which would split Cs 5p and Rb 4p.", "The remaining notes are on the crystal's structure and ground state.", "Without a U, r²SCAN can turn an insulating oxide or halide with moments into a metal.", "r²SCAN can give a metal moments that are too large, or that the real one lacks, and can choose the wrong order."], "caution": "The crystal's structure or ground state is in some doubt; see the notes after the results.", "values": {"filled_shells": {"Cs 5p": {"electrons_per_atom": 5.9, "centre_eV": -6.97, "lower_mark_eV": -7.2, "upper_mark_eV": -5.6}, "Rb 4p": {"electrons_per_atom": 6.0, "centre_eV": -9.68, "lower_mark_eV": -9.8, "upper_mark_eV": -9.6}, "Ag 4d": {"electrons_per_atom": 9.3, "centre_eV": -3.02, "lower_mark_eV": -5.2, "upper_mark_eV": -1.1}, "F 2p": {"electrons_per_atom": 5.7, "centre_eV": -3.37, "lower_mark_eV": -5.1, "upper_mark_eV": -2.0}}, "states_at_the_fermi_level_per_eV_per_atom": 0.092, "mean_states_per_eV_per_atom_in_ranges_from_the_fermi_level": {"−1.5 to 0 eV": 0.22, "−0.3 to 0 eV": 0.14, "0 to 0.3 eV": 0.13, "0 to 1.5 eV": 0.095}, "shares_at_the_fermi_level_percent": {"Ag 4d": 58, "F 2p": 39, "the rest": 3}, "states_at_the_fermi_level_per_eV_per_atom_of_its_element": {"Ag 4d": 0.37, "F 2p": 0.063}}, "structure": {"cell": {"a": 6.307, "b": 14.043, "c": 6.315}, "sites": [["Cs", "4c", 0, 0.1029, 0.25], ["Rb", "4c", 0, 0.3872, 0.25], ["Ag", "4c", 0, 0.7458, 0.25], ["F", "4c", 0, 0.5922, 0.25], ["F", "4c", 0, 0.8976, 0.25], ["F", "8d", 0.25, 0.25, 0]], "relaxed_in": "r²SCAN", "starting_structure": "a calculated one from the Alexandria database"}, "ground_state": {"method": "r²SCAN", "program": "our DFT code", "energy_above_hull_meV_per_atom": 13, "magnetic_order": "ferromagnetic", "kind_of_order_is_decided_in_this_method": false}, "notes_on_the_results": {"notes": ["Within 1.5 eV of the Fermi level the density of states, per eV and atom and averaged over about 0.1 eV, is highest (0.32) at −0.45 eV. It stays above half of that from −0.97 to −0.18 eV. Within 1.5 eV of the Fermi level it is lowest (0.000) at the upper end of that range.", "The remaining notes are on the crystal's structure and ground state.", "The magnetic order is undecided, since the lowest states are too close to rank with confidence."]}, "run_times": {"this_property": ["Our DFT code, r²SCAN single point with density of states (14 atoms, 6×6×6 k-mesh, 1,584-point k-mesh for the density of states, spin-polarised): 3.3 min on 16 vCPUs (Intel Xeon)."]}}